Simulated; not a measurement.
{"formula": "Ca3La2Rh2", "space_group": "C2/m", "property": "relaxed structure and formation energy", "method": {"name": "r²SCAN", "program": "dft", "known_error": "On alloys and other crystals with few anions or none in our tests, it missed measured formation enthalpies by 0.05 eV per atom and volumes by 1.5% on average. Its competing phases and elements may have used any of our builds. Put on one zero, their energies agreed within 0.13 meV per atom in nine of ten, but about one magnetic run in fifty ended in another state."}, "notes": ["A learned potential took the relaxation's first steps, and DFT finished it. No distortion of lower symmetry was looked for, except any that an order of spins or orbitals brings, so the crystal may be unstable against one.", "The hull is built from a list of measured and predicted phases of these elements, in the same method. Most of those were relaxed by a learned potential and then loosely by DFT, which in a few left the potential's cell as it was.", "In our tests the cohesive energies of 22 transition metals missed by 0.4 eV per atom on average, and a compound carries its elements' errors in proportion.", "The states at the Fermi level are averaged over about 0.1 eV.", "A label such as Ca1 counts that element's sites, in the structure's order.", "The formation energy is relative to fcc Ca, double hcp La and fcc Rh.", "Our list of phases has no other structure of this formula, so none was compared."], "values": {"formation_energy_eV_per_atom": -0.461, "energy_above_hull_meV_per_atom": 7, "cohesive_energy_eV_per_atom": 4.03, "band_gap_eV": 0.0, "states_at_fermi_level_per_eV_per_atom": 0.46, "unenhanced_sommerfeld_coefficient_mJ_per_K2_per_mol_of_atoms": 1.09, "density_g_per_cm3": 4.71, "volume_Å3_per_atom": 30.42, "magnetic_order": "none", "dimensions_of_bonding": 3, "is_polar": false, "nearest_neighbours_Å": {"La–Rh": 2.67, "Ca–Rh": 3.11}, "neighbours": {"Ca1": "4 Rh at 3.16 Å, 2 Ca at 3.46 Å and 6 La (4 at 3.84 and 2 at 3.94 Å)", "Ca2": "3 Rh (2 at 3.11 and 1 at 3.33 Å), 6 Ca at 3.46 to 4.05 Å and 3 La at 3.83 Å", "La": "3 Rh (2 at 2.67 and 1 at 3.34 Å, the nearest two 96° apart), 4 La (2 at 3.75 and 2 at 3.98 Å) and 6 Ca (3 at 3.83, 2 at 3.84 and 1 at 3.94 Å)", "Rh": "3 La (2 at 2.67 and 1 at 3.34 Å, the nearest two 96° apart) and 5 Ca (2 at 3.11, 2 at 3.16 and 1 at 3.33 Å)"}, "shortest_distances_of_other_pairs_Å": {"Rh–Rh": 3.98}, "lowest_mixture_of_other_formulas": [{"formula": "Ca2LaRh", "space_group": "Cmcm", "share_of_atoms": 0.857, "formation_energy_eV_per_atom": -0.41, "structure_is_from": "Alexandria"}, {"formula": "LaRh", "space_group": "P6_3/mmc", "share_of_atoms": 0.143, "formation_energy_eV_per_atom": -0.812, "structure_is_from": "Alexandria"}], "energy_above_that_mixture_meV_per_atom": 7}, "structure": {"cell": {"a": 13.05, "b": 3.978, "c": 8.82, "beta": 111.54}, "sites": [["Ca", "2a", 0, 0, 0], ["Ca", "4i", 0.1271, 0, 0.4204], ["La", "4i", 0.3249, 0, 0.1887], ["Rh", "4i", 0.3094, 0, 0.8021]], "relaxed_in": "r²SCAN", "before_relaxation": {"source": "a calculated one from the Alexandria database", "space_group": "C2/m", "cell": {"a": 12.918, "b": 4.021, "c": 8.761, "beta": 111.7}, "sites": [["Ca", "2a", 0, 0, 0], ["Ca", "4i", 0.1273, 0, 0.4238], ["La", "4i", 0.3289, 0, 0.1875], ["Rh", "4i", 0.311, 0, 0.8026]]}}, "notes_on_the_results": {"notes": ["No lower state came from starting with parallel spins."]}, "run_times": {"relaxation_and_ground_state": ["The learned potential PET-MAD, first guess at the structure, which DFT may not use (7 atoms): 15 s on 4 vCPUs (AMD EPYC).", "r²SCAN single point, 4 runs (7 atoms): from 11 s (144 k-points, light settings) to 27 s (144 k-points, spin-polarised, light settings) on 4 vCPUs (AMD EPYC), summing to 87 s.", "r²SCAN single point (7 atoms, 441 k-points): 9 s on 16 vCPUs (AMD EPYC).", "r²SCAN relaxation (7 atoms, 180 k-points, 6 steps): 11 s on 16 vCPUs (AMD EPYC).", "r²SCAN single point with band energies (7 atoms, 225 k-points, bands at 264 k-points): 19 s on 16 vCPUs (AMD EPYC).", "Together these used 17 vCPU-minutes."]}}